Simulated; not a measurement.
{"formula": "SmGa2", "space_group": "P6/mmm", "property": "electric field gradients and quadrupole couplings", "method": {"name": "r²SCAN", "program": "our DFT code", "known_error": "In our tests on 74 crystals, 83 quadrupole couplings of various elements lay typically 10% from the measured ones, and within 25% four times in five, though small ones can be far off."}, "notes": ["The gradients are for atoms at rest. Vzz is the tensor's principal value of largest size. A coupling is the size of eQVzz/h, for the isotope's tabulated quadrupole moment Q (Stone, IAEA, INDC(NDS)-0833, 2021).", "In our tests on five metals of lanthanides with 4f in the core, each relaxed in both codes, our DFT code's and VASP's gradients at atoms other than the lanthanide and Pt differed by up to a quarter, and small ones and their asymmetries by more.", "Any hyperfine field from the 4f moments of Sm is left out.", "The remaining notes are on the crystal's structure and ground state.", "Sm is calculated as trivalent, with its 4f electrons held in the core, so their moment and levels are left out. Its PAW file is pslibrary's, regenerated with an added f projector that was set by agreement with VASP."], "structure": {"cell": {"a": 4.213, "c": 4.236}, "sites": [["Sm", "1a", 0, 0, 0], ["Ga", "2d", "1/3", "2/3", 0.5]], "relaxed_in": "r²SCAN", "starting_structure": "a measured one from the Crystallography Open Database"}, "values": {"sites": {"Sm": {"Vzz_1e21_V_per_m2": null}, "Ga": {"Vzz_1e21_V_per_m2": 0.51, "asymmetry": 0.0, "Vzz_axis": "along c", "isotope": "69Ga", "quadrupole_coupling_size_MHz": 2.09, "highest_NQR_line_MHz": 1.05}}}, "ground_state": {"method": "r²SCAN", "program": "our DFT code", "energy_above_hull_meV_per_atom": 0, "magnetic_order_without_4f_moments": "none"}, "notes_on_the_results": {"notes": ["In 10²¹ V/m², Vzz comes out as +3.36 (asymmetry 0.00) at Sm. That isn't given as a value, since the 4f electrons are frozen as a round shell, which leaves out their own gradient.", "By Löwdin's projections, Ga's p orbital along the axis of Vzz holds 0.87 electrons, and the two across it 0.77 each on average. These counts move charge from anions to cations, so they compare only between sites with like neighbours, and to about 0.03 electron. In our tests an imbalance of under 0.2 electron followed the gradient poorly."]}, "run_times": {"this_property": ["Our DFT code, r²SCAN single point with electric field gradients (3 atoms, 18,954 k-points): 7 s on 16 vCPUs (AMD EPYC).", "Our DFT code, r²SCAN single point with electric field gradients (3 atoms, 19×19×19 k-mesh): 13 s on 4 vCPUs (AMD EPYC).", "Our DFT code, r²SCAN single point (3 atoms, 16×16×16 k-mesh): 15 s on 4 vCPUs (AMD EPYC).", "Together these used 3.7 vCPU-minutes."]}}